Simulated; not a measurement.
{"formula": "AgRhO2", "space_group": "R-3m", "property": "electronic permittivity and Born charges", "method": {"name": "HSE06 perturbation theory, with the ions held, on the structure from r²SCAN", "program": "dft", "known_error": "In our tests of HSE06 on 19 crystals without moments, the electronic permittivity was typically 2% from the measured one, and at worst 35% too low."}, "notes": ["The indices and the reflectance, at normal incidence, hold well below the gap and above the vibrations, and the polarisability is by Clausius and Mossotti's relation. A single permittivity is a mean over directions, and the single index and the reflectance follow from the mean electronic permittivity. The principal indices are listed lowest first, and the birefringence is their spread.", "Tensors have x along a and y in the plane of a and b, and a Born tensor is that of the atom at its site's listed position, with a row for each direction of the field.", "The structure's stability wasn't tested in HSE06.", "The remaining notes are on the crystal's structure and ground state.", "r²SCAN puts Cu's and Ag's filled d levels too high, so such a compound's gap is typically 0.8 to 1.5 eV too narrow, and can close."], "caution": "Some of these results are doubtful; see the notes after them.", "structure": {"cell": {"a": 3.075, "c": 18.684}, "sites": [["Ag", "3a", 0, 0, 0], ["Rh", "3b", 0, 0, 0.5], ["O", "6c", 0, 0, 0.1126]], "relaxed_in": "r²SCAN", "starting_structure": "a calculated one from the Materials Project"}, "values": {"electronic_permittivity": 7.28, "refractive_index": 2.7, "principal_refractive_indices": [2.615, 2.737, 2.737], "birefringence": 0.122, "reflectance_below_the_gap": 0.211, "electronic_polarisability_Å3_per_formula_unit": 8.24, "electronic_permittivity_tensor": [[7.49, 0, 0], [0, 7.49, 0], [0, 0, 6.84]], "born_charges_e": [{"site": "Ag", "mean": 1.13, "tensor": [[0.6, 0, 0], [0, 0.6, 0], [0, 0, 2.18]]}, {"site": "Rh", "mean": 2.79, "tensor": [[3.62, 0, 0], [0, 3.62, 0], [0, 0, 1.13]]}, {"site": "O", "mean": -1.96, "tensor": [[-2.11, 0, 0], [0, -2.11, 0], [0, 0, -1.65]]}]}, "ground_state": {"method": "r²SCAN", "program": "dft", "energy_above_hull_meV_per_atom": 0, "magnetic_order": "none"}, "notes_on_the_results": {"notes": ["Where the gap without exact exchange is narrow or closed, as it is here, HSE06's electronic permittivity can be far off."]}, "run_times": {"this_property": ["HSE06 single point (4 atoms, 196 k-points): 8 s on 16 vCPUs (AMD EPYC).", "HSE06 DFPT permittivity and Born charges with their ground state (4 atoms, 196 k-points, 256-point k-mesh for the field's response in a reduced basis, 4×4×4 k-mesh for the exact exchange in that response): 3.5 min on 32 vCPUs (AMD EPYC).", "Together these used 1.9 vCPU-hours."]}}